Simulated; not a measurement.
{"formula": "BaB2Se6", "space_group": "Cmce", "property": "vacancy", "of": {"defect": "Se vacancy", "site": ["Se", "16g", 0.208, 0.1853, 0.5921], "charge": 0}, "method": {"name": "r²SCAN supercell, relaxed in a fixed cell", "program": "dft", "known_error": "In 25 pure metals the vacancy's energy was 0.3 eV from the measured one on average and up to 1.1 eV off, and five vacancies other than O's in compounds with a gap were 0.2 to 1.1 eV too low; no alloy or metallic compound was checked, and of magnetic compounds only two oxides, whose O vacancies were 0.3 and 0.9 eV too high."}, "notes": ["It is in a supercell of 72 atoms that repeats every 13.0 Å.", "In the compound the chemical potential of Se is at most its element's, and wherever it is lower, the vacancy costs less by as much.", "Only the neutral defect was calculated, though in a crystal with a gap a charged one may cost less.", "An element's sites are numbered in the order in which the structure lists them.", "The remaining notes are on the crystal's structure and ground state.", "The gap in r²SCAN is typically 20 to 30% too narrow, by our tests."], "structure": {"cell": {"a": 11.398, "b": 7.715, "c": 10.515}, "sites": [["Ba", "4a", 0, 0, 0], ["B", "8d", 0.3867, 0, 0], ["Se", "8f", 0, 0.0993, 0.3634], ["Se", "16g", 0.208, 0.1853, 0.5921]], "relaxed_in": "r²SCAN", "starting_structure": "a measured one from the Crystallography Open Database"}, "values": {"formation_energy_with_its_atom_put_in_its_element_eV": 1.15, "the_same_with_no_atom_moved_eV": 2.2, "element_as": "trigonal Se (space group P3_121)", "change_of_net_moment_muB": 0.0}, "ground_state": {"method": "r²SCAN", "program": "dft", "energy_above_hull_meV_per_atom": 4, "magnetic_order": "none"}, "notes_on_the_results": {"notes": ["Of the sites that DFT relaxed, the cheapest is Se2.", "Relaxing moves the nearest atoms: 1 B by 0.65 Å outwards; 1 Se by 0.55 Å inwards. The only distance that shortens by 0.4 Å or more, to under 3.6 Å, is Ba–Se, from 3.75 to 3.27 Å.", "The crystal's gap in r²SCAN is 2.05 eV, and the vacancy leaves no level deep in it, and no free electrons or holes. Its filled levels lie up to about 0.1 eV above the valence band, so any electrons that it frees lie there or lower.", "A learned potential (PET-OMat) gave DFT its first guesses. It also pushed the atoms around this vacancy to look for other minima, and the lowest that it reached in that way led DFT to a higher form. From the undistorted crystal, DFT reached the same energy. Also relaxed: Se2 from a pushed guess, 0.21 eV higher (its largest move is Se's 0.96 Å and its shortest new contact is B–Se at 2.16 Å); Se1, 0.22 eV higher (its largest move is Se's 0.53 Å and its shortest new contact is B–B at 1.72 Å)."]}, "run_times": {"this_property": ["The learned potential PET-OMat, relaxations of a supercell with a vacancy (71 atoms, 2 defect positions): 56 s on 16 vCPUs (Intel Xeon).", "r²SCAN relaxation in a fixed cell, 6 runs (4 k-points): from 39 s (71 atoms, 7 steps) to 57 s (72 atoms, 8 steps) on 16 vCPUs (Intel Xeon), summing to 5.1 min.", "r²SCAN single point, 14 runs: from 17 s (71 atoms, 4 k-points) to 90 s (71 atoms, 4 k-points, spin-polarised) on 16 vCPUs, summing to 9.9 min.", "r²SCAN single point, 2 runs (18 atoms): 7 s (16 k-points) and 23 s (32 k-points) on 4 vCPUs (Intel Xeon 6975P-C).", "Together these used 4.3 vCPU-hours.", "Its runs, timed or not, include those on the perfect crystal, but not any shared ones behind its element's energy."]}}